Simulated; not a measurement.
{"formula": "CsUOSe2", "space_group": "P2_1/m", "property": "band gap", "method": {"name": "HSE06, without phonons or spin–orbit coupling", "program": "dft", "known_error": "We have no test on such magnets, and in our tests on four magnetic dioxides of actinides HSE06 missed the measured gap by 0.3 eV on average."}, "notes": ["Whether the gap is direct is judged in the zone of the magnetic cell, which is twice as large as the crystal's primitive cell and folds its bands.", "Spin–orbit coupling, which is left out, splits a partly filled f shell, and may change this gap markedly.", "The remaining notes are on the crystal's structure and ground state.", "A partly filled 5f shell has several states in r²SCAN, and a calculation can end in one that is up to 0.1 eV per atom above the lowest, with another gap and another ranking of the magnetic orders.", "The ground state's moments on uranium are the spins alone, without the orbital moments that spin–orbit coupling brings. The real moments on uranium, and their order, may be quite different, or they may vanish.", "r²SCAN puts the filled 5f levels of uranium too high and the empty ones too low, so the real gap may be much wider than r²SCAN's.", "r²SCAN+rVV10 can choose the wrong magnetic order, or give one to a crystal that really has none."], "structure": {"cell": {"a": 7.938, "b": 4.278, "c": 9.516, "beta": 105.15}, "sites": [["Cs", "2e", 0.1868, 0.25, 0.3202], ["U", "2e", 0.3129, 0.25, 0.8342], ["O", "2e", 0.074, 0.25, 0.7833], ["Se", "2e", 0.665, 0.25, 0.3505], ["Se", "2e", 0.681, 0.25, 0.9574]], "relaxed_in": "r²SCAN+rVV10", "starting_structure": "a calculated one from the Alexandria database"}, "values": {"band_gap_eV": 2.59, "gap_type": "indirect", "least_direct_gap_eV": 2.64, "band_gap_with_spin_orbit_eV": null, "sizes_of_the_largest_moments_within_atomic_spheres_μB": {"U": 0.82}}, "ground_state": {"method": "r²SCAN+rVV10", "program": "dft", "energy_above_hull_meV_per_atom": 64, "band_gap_eV": 1.04, "band_gap_with_spin_orbit_eV": 0.8, "magnetic_order": "antiferromagnetic"}, "notes_on_the_results": {"notes": ["HSE06 with spin–orbit coupling isn't set up here for magnets. The change that the coupling makes in r²SCAN+rVV10 would leave a gap of 2.35 eV, but what it does to this partly filled shell there needn't hold in HSE06."]}, "run_times": {"this_property": ["HSE06 single point with band energies, 2 runs (20 atoms, 12 k-points, bands at 6 k-points, spin-polarised): 12 to 13 min each on 32 vCPUs (Intel Xeon).", "PBEsol+U single point, 2 runs (20 atoms, 6 k-points, spin-polarised): 63 s to 8.0 min each on 4 vCPUs (Intel Xeon).", "PBEsol+U search for the lowest filling of the orbitals (20 atoms, 6 k-points, spin-polarised, light settings): 9.4 min on 4 vCPUs (Intel Xeon).", "Together these used 15 vCPU-hours."]}}